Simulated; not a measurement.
{"step": "CHCHCCHCHCO* → CHCHCCHCH* + CO*", "face": "Rh(100)", "about": "Part of a network of reactions for the thermal atomic layer deposition of Rh on itself. The slab was cut from the crystal at rev-vdW-DF2's lattice (a = 3.811 Å), and is 7.6 Å thick, with its lowest 60% of atoms held. In rev-vdW-DF2 its surface energy is 14% above that of the lowest face that was tried, (111). In rev-vdW-DF2's tests of this slab with Cl, CO and an adatom, a finer k-mesh than the energies' moved an energy of adsorption by up to 0.01 eV (0.6%), a wider cell (where the site was the same) by 0.007 eV (0.4%), and more held layers by 0.02 eV (1.1%), where the percentages are of those energies' mean size.", "method": "Plane-wave PAW DFT in our DFT code. rev-vdW-DF2 made the structures and vibrations, from starts that learned potentials proposed, and r²SCAN+rVV10, optB88-vdW and RPBE are single points on those structures. optB88-vdW is close kin to rev-vdW-DF2, so their agreement shows little, and RPBE has no dispersion, so it binds large fragments too weakly. A star marks what is adsorbed. Each fragment is alone in its cell on a clean face, where a film that grows is crowded and rough. Energies are electronic, with no zero-point energy unless they say so. The slab is Rh80, with its lowest 48 atoms held, in a cell of 1.16 nm² by 25 Å, with a dipole correction. Its k-mesh is 2×2 shifted for structures and 3×3 for energies, which are extrapolated from a Gaussian smearing of 0.2 eV. Each energy had a search for lower electronic states. rev-vdW-DF2's also tested for a magnet, and the other methods have spin only where it found one. Wavenumbers are with the slab held still, so by the reduced mass the stretch of a bond to one of its atoms is too low, by up to about half where that atom is much the lighter. Reactants and products are each at their lowest found, and apart, from runs that aren't among those timed here. Atoms count as bonded within 1.22 times the sum of their covalent radii plus 0.1 Å, and hollows of different stacking aren't told apart.", "search": "The learned potential PET-MAD began 18 scans and 40 guesses with the bonds half made, and refined the lowest, which it also tried at 24 other places. Another learned potential climbed from 32 copies of the lowest tops. DFT tried 2 of the lowest paths, and a lower one may exist. Moves between sites and conformers are taken to be faster than the step. One calculator jumped between all these structures, which is the likely cause of any warning on its trajectory's energy.", "known_errors": ["Against 15 barriers of small molecules on Ru, Rh, Ir and NiAl, derived from measurements (three are those of functionals that match molecular beams, one of them RPBE), the mean absolute error was 0.41 eV (46% of the mean size) in rev-vdW-DF2, 0.50 (55%) in r²SCAN+rVV10, 0.35 (39%) in optB88-vdW and 0.16 (18%) in RPBE. On average rev-vdW-DF2 put the 7 from the gas 0.56 eV (77%) too low, the 5 splittings on the surface 0.29 eV (31%) too low and the 3 recombinations 0.28 eV (22%) too high. In rev-vdW-DF2, 29 differences between them of over 0.2 eV (0.87 on average) were 58% off, and 86% had the right sign. So rev-vdW-DF2 missed our pass mark (0.2 eV and 25%, with differences under 50% off and 85% right in sign). RPBE met it. Trends between faces are barely tested. No measured case had a halogen, a precursor or a large ligand, or was on Mo or a silicide.", "A random 162 steps were searched again on PET-MAD alone, about three times as hard and from another seed. In rev-vdW-DF2 its top was over 0.1 eV lower (about 14% of a typical barrier) in 24, and that much higher in 11. Only 10 of the lower ones were converged saddles that lead to the products, and those were at most 0.5 eV lower.", "As a test of the program alone, VASP made r²SCAN+rVV10 single points on the same structures for 1099 steps of smaller fragments without spin. Its barriers differed from our DFT code's by a mean 0.004 eV (0.6% of their mean size), and by at most 0.03."], "outcome": "The top is a saddle that was converged on DFT's forces, with a negative curvature along its mode. DFT relaxations from its two sides gave the structures before and after it. Those could stop at 0.05 eV/Å, so either may be a shelf and no true minimum.", "top_above_the_reactants_eV": {"rev-vdW-DF2": 0.55, "r²SCAN+rVV10": 0.61, "optB88-vdW": 0.53, "RPBE": 0.3, "range": "0.31 eV, 62% of their mean size (0.08 eV without RPBE)"}, "reaction_energy_eV": {"rev-vdW-DF2": -0.57, "r²SCAN+rVV10": -0.57, "optB88-vdW": -0.61, "RPBE": -0.83, "range": "0.26 eV, 40% of their mean size (0.04 eV without RPBE)", "signs": "agree"}, "rates": {"about": "By transition-state theory, at kT/h over the highest in free energy of the top and the two sides, with no tunnelling, diffusion or count of equivalent paths. Where two fragments meet, a constant is per site, and is to be multiplied by both coverages. The adsorbate's atoms vibrate harmonically on a rigid slab, with imaginary modes and those under 50 cm⁻¹ raised to that, which understates the entropy of what is loosely bound.", "°C": [200, 300, 400], "forward": {"rev-vdW-DF2_zero_point_change_to_the_top_eV": -0.04, "rev-vdW-DF2_prefactor_over_the_top_at_300_°C_per_s": "4.8e+13", "log10_rate_constant_per_s": {"rev-vdW-DF2": [8.2, 9.2, 10.0], "r²SCAN+rVV10": [7.5, 8.7, 9.5], "optB88-vdW": [8.3, 9.3, 10.0], "RPBE": [10.9, 11.4, 11.8], "range": [3.4, 2.7, 2.3], "range_without_RPBE": [0.8, 0.6, 0.5]}}, "backward": {"rev-vdW-DF2_zero_point_change_to_the_top_eV": 0.02, "rev-vdW-DF2_prefactor_over_the_top_at_300_°C_per_s": "3.5e+12", "log10_rate_constant_per_s": {"rev-vdW-DF2": [0.5, 2.6, 4.1], "r²SCAN+rVV10": [-0.2, 2.0, 3.6], "optB88-vdW": [0.2, 2.3, 3.8], "RPBE": [0.3, 2.5, 4.0], "range": [0.7, 0.6, 0.5], "range_without_RPBE": [0.7, 0.6, 0.5]}}}, "in_rev-vdW-DF2": {"apart": {"CHCHCCHCHCO*": "C to 2 Rh (×4); C to 1 Rh (×2); O to 2 Rh", "CHCHCCHCH*": "C to 2 Rh (×3); C to 1 Rh (×2)", "CO*": "C to 2 Rh"}, "along_the_path": {"before": {"eV_against_the_top_on_the_structures_mesh": -0.1, "parting_C8–C10_Å": 1.5, "bonded": "C to 2 Rh (×2); C to 1 Rh (×4)"}, "top": {"eV_against_the_top_on_the_structures_mesh": 0.0, "parting_C8–C10_Å": 1.72, "bonded": "C to 2 Rh (×3); C to 1 Rh (×3)"}, "after": {"eV_against_the_top_on_the_structures_mesh": -1.14, "parting_C8–C10_Å": 2.87, "bonded": "C to 2 Rh (×4); C to 1 Rh (×2)"}}, "at_the_top": {"bonds_to_the_slab_Å": {"C1–Rh(s)": [2.01, 2.09], "C3–Rh(s)": [2.53], "C5–Rh(s)": [2.03, 2.06], "C6–Rh(s)": [2.37], "C8–Rh(s)": [2.14, 2.22], "C10–Rh(s)": [1.86]}, "own_bonds_Å": {"C1–C3": 1.42, "C3–C5": 1.44, "C5–C6": 1.44, "C6–C8": 1.45, "C8–C10": 1.72, "C10–O11": 1.18}, "bader_charge_e": -0.64, "bader_charges_e": {"C1": -0.22, "C3": -0.06, "C5": -0.2, "C6": -0.06, "C8": -0.2, "C10": 0.94, "O11": -1.08}, "work_function_eV": {"clean": 5.37, "with_it": 5.0}, "d_band_centre_of_the_bonded_atoms_when_clean_eV": -1.69, "largest_move_of_a_slab_atom_Å": 0.21, "wavenumbers_cm-1": "341i 55 127 149 217 308 335 356 372 407 442 488 533 537 577 624 721 809 857 890 978 1025 1147 1163 1189 1201 1342 1370 1834 2967 2993 2997 3014", "structure_Å": "C1 0.00 0.00 1.61; H2 -0.84 0.04 2.31; C3 1.25 0.55 2.02; H4 1.25 1.23 2.89; C5 2.52 0.08 1.53; C6 3.73 0.72 1.98; H7 3.64 1.51 2.74; C8 5.05 0.18 1.77; H9 5.86 0.53 2.42; C10 5.09 -1.52 2.03; O11 5.03 -2.06 3.08; Rh(s) -0.12 -1.29 0.07; Rh(s) -0.14 1.44 0.09; Rh(s) 2.56 -1.32 0.07; Rh(s) 2.59 1.54 0.07; Rh(s) 5.32 -1.35 0.19; Rh(s) 5.30 1.45 0.07"}}, "run_times": ["a search for a fragment's poses with the learned potential PET-MAD (91 atoms): 764 s on 16 vCPUs (AMD EPYC).", "a search for a step's saddles with the learned potential PET-MAD (91 atoms): 950 s on 16 vCPUs (AMD EPYC).", "rev-vdW-DF2 search for a saddle and its ends in our DFT code, with the learned potential PET-MAD choosing the steps (91 atoms): 1,174 s on 16 vCPUs (AMD EPYC).", "rev-vdW-DF2 relaxation of a slab in our DFT code (80 atoms): 67 s on 16 vCPUs (Intel Xeon).", "rev-vdW-DF2 single point on a slab in our DFT code, with a search for lower electronic states, 3 runs (80 to 91 atoms): 36 to 910 s each on 16 vCPUs (AMD EPYC).", "r²SCAN+rVV10 single point on a slab in our DFT code, with a search for lower electronic states, 2 runs (80 to 91 atoms): 157 to 365 s each on 16 vCPUs (AMD EPYC).", "optB88-vdW single point on a slab in our DFT code, with a search for lower electronic states, 2 runs (80 to 91 atoms): 129 to 181 s each on 16 vCPUs (Intel Xeon).", "RPBE single point on a slab in our DFT code, with a search for lower electronic states, 2 runs (80 to 91 atoms): 153 to 174 s each on 16 vCPUs (Intel Xeon).", "searches for saddles and their ends with a learned potential, and not DFT (91 atoms): 15 s on one shared H100.", "rev-vdW-DF2 force constants of an adsorbate by finite differences in our DFT code, 2 runs (91 atoms): 714 to 2,208 s each on 16 vCPUs (AMD EPYC, Intel Xeon)."]}